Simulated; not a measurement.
{"formula": "BiOBr", "space_group": "P4/nmm", "property": "relaxed structure and ground state", "method": {"name": "LAK", "program": "VASP 6.6.1", "in_general": "The crystal is relaxed with density functional theory in VASP, a plane-wave PAW code, using LAK, a meta-GGA functional, with spin. DFT starts from a learned potential's guess (PET-MAD or PET-OMat) where that lies near the starting structure, and from the starting structure too where the guess goes far. A few collinear magnetic orders are tried wherever a moment survives, and the relaxation keeps the starting symmetry unless such an order lowers it. All this is at 0 K, for perfectly ordered crystals, without zero-point energy, spin–orbit coupling, a Hubbard U or long-range dispersion forces. VASP gives the energies, forces and stresses, and our own optimiser moves the atoms and the cell, with the stress corrected for the finite cutoff.", "caveats": ["Spin–orbit coupling, which is left out, may narrow this gap. In our tests on 266 insulators with bismuth, pooled over methods from PBE and r²SCAN to hybrids and G₀W₀, it took 0.45 eV off the gap in the median, and up to 1.7."]}, "structure": {"origin_choice": 2, "cell": {"a": 3.987, "c": 8.526}, "sites": [["Bi", "2c", 0.25, 0.25, 0.1472], ["O", "2a", 0.75, 0.25, 0], ["Br", "2c", 0.25, 0.25, 0.6625]], "relaxed_in": "LAK", "starting_structure": "a measured one from the Crystallography Open Database", "before_relaxation": {"space_group": "P4/nmm", "origin_choice": 2, "cell": {"a": 3.916, "c": 8.077}, "sites": [["Bi", "2c", 0.25, 0.25, 0.154], ["O", "2a", 0.75, 0.25, 0], ["Br", "2c", 0.25, 0.25, 0.653]]}}, "values": {"volume_Å3_per_atom": 22.58, "density_g_per_cm3": 7.47, "formation_energy_eV_per_atom": -1.224, "band_gap_eV": 2.78, "least_direct_gap_eV": 2.9, "magnetic_order": "none"}, "measured": ["Measured at an unlisted temperature: a = 3.916 Å and c = 8.077 Å (Wyckoff, Crystal Structures, volume 1, 1963; COD 9009161). The relaxed volume is 9.4% larger. In the measured cell, the relaxed fractional coordinates put every atom within 0.08 Å of its measured place."], "notes_on_the_results": {"notes": ["Relaxed BiOBr: space group P4/nmm, 6 atoms in the primitive cell, 22.58 Å³ per atom, 7.47 g/cm³", "Neighbours: Bi has 4 O at 2.36 Å and 4 Br at 3.25 Å. O has 4 Bi at 2.36 Å. Br has 4 Bi at 3.25 Å. The shortest Bi–Bi distance is 3.77 Å.", "The strongest bonds, judged by their lengths, form layers, and the shortest contact between those is Br–Br at 3.95 Å.", "Formation energy: −1.224 eV per atom, from rhombohedral Bi (space group R-3m), O₂ molecules and solid Br₂ (space group Cmce).", "Magnetism: no moments survive from a start with parallel spins.", "Band gap (LAK): 2.78 eV, indirect, from a point near k = (0.42, 0, 0.5) to Z. The least direct gap is 2.90 eV, at Z. Spin–orbit coupling, which is left out, may narrow this gap. In our tests on 266 insulators with bismuth, pooled over methods from PBE and r²SCAN to hybrids and G₀W₀, it took 0.45 eV off the gap in the median, and up to 1.7. Here k is in the reciprocal axes of the conventional cell."]}, "run_times": {"this_calculation": ["VASP, LAK single point (6 atoms, 75 k-points, spin-polarised, light settings): 66 s on 4 vCPUs (AMD EPYC).", "The learned potential PET-OMat, finite-difference Hessian to precondition DFT's relaxation, 2 runs (6 atoms): 11 to 14 s each on 4 vCPUs (AMD EPYC).", "VASP, LAK relaxation, 2 runs (6 atoms): 3.3 min (75 k-points, 4 steps) and 3.9 min (144 k-points, 3 steps) on 4 vCPUs (AMD EPYC).", "VASP, LAK single point with band energies (6 atoms, 64 k-points, bands at 99 k-points): 4.8 min on 4 vCPUs (AMD EPYC).", "Together these used 54 vCPU-minutes."]}}